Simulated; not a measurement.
{"formula": "Hf3Zr3IrSb2", "space_group": "P-62m", "property": "orbital make-up of the electronic states", "method": {"name": "r²SCAN, with Löwdin's projections of the states", "program": "our DFT code", "known_error": "In our tests on 61 crystals, our DFT code and VASP agreed within 0.05 eV on a centre and 1 point on a share nine times in ten, but another choice of orbitals often changes a share by 10 to 60% of itself, and typically moves a centre by 0.1 eV, or by 0.3 for an early metal's d and 0.7 for a metal's p."}, "notes": ["Our DFT code projects the states on free atoms' orbitals, made orthogonal by Löwdin's method, and our own script averages over energy, so counts and shares are approximate.", "A shell's centre is the mean energy of the middle 80% of its filled states, over all its element's atoms, and its marks are the means around their 10% and 90% points. Its count includes its share of the bonds, so a formally empty shell has one too.", "Energies are from the Fermi level, and states are counted down to −12 eV, or −17 for Hf 5d, Zr 4d, Sb 5s and Sb 5p. A shell may have gaps between its marks, so its centre is a mean and needn't be a level. Weight in a distant band can pull a mark far out, and the centre too.", "Densities of states are of both spins, and are converged to about 5%, except beside narrow peaks and in dips. Those at the Fermi level are averaged over about 0.1 eV, so beside a steep edge they take in its tail.", "The rest of the states lies in shells that aren't named, such as most elements' outer s, or in no orbital, as between the atoms. Most metals' empty p shells aren't projected on, so their neighbours' counts and shares take in part of that weight.", "These states are calculated without spin–orbit coupling, which would split Hf 5d, Ir 5d and Sb 5p."], "values": {"filled_shells": {"Hf 5d": {"electrons_per_atom": 3.0, "centre_eV": -2.08, "lower_mark_eV": -4.7, "upper_mark_eV": -0.3}, "Zr 4d": {"electrons_per_atom": 3.2, "centre_eV": -1.8, "lower_mark_eV": -5.1, "upper_mark_eV": -0.3}, "Ir 5d": {"electrons_per_atom": 7.8, "centre_eV": -3.49, "lower_mark_eV": -4.4, "upper_mark_eV": -1.9}, "Sb 5s": {"electrons_per_atom": 1.4, "centre_eV": -10.33, "lower_mark_eV": -11.0, "upper_mark_eV": -7.9}, "Sb 5p": {"electrons_per_atom": 3.6, "centre_eV": -3.71, "lower_mark_eV": -5.3, "upper_mark_eV": -1.6}}, "states_at_the_fermi_level_per_eV_per_atom": 0.6, "mean_states_per_eV_per_atom_in_ranges_from_the_fermi_level": {"−1.5 to 0 eV": 0.92, "−0.3 to 0 eV": 0.76, "0 to 0.3 eV": 0.54, "0 to 1.5 eV": 0.59}, "shares_at_the_fermi_level_percent": {"Zr 4d": 45, "Hf 5d": 38, "Ir 5d": 6, "Sb 5p": 2, "the rest": 9}, "states_at_the_fermi_level_per_eV_per_atom_of_its_element": {"Hf 5d": 0.68, "Zr 4d": 0.8, "Ir 5d": 0.32, "Sb 5s": 0.006, "Sb 5p": 0.048}}, "structure": {"cell": {"a": 7.817, "c": 3.657}, "sites": [["Hf", "3f", 0.2469, 0, 0], ["Zr", "3g", 0.5959, 0, 0.5], ["Ir", "1b", 0, 0, 0.5], ["Sb", "2c", "1/3", "2/3", 0]], "relaxed_in": "r²SCAN", "starting_structure": "a calculated one from the Open Quantum Materials Database"}, "ground_state": {"method": "r²SCAN", "program": "our DFT code", "energy_above_hull_meV_per_atom": 0, "magnetic_order": "none"}, "notes_on_the_results": {"notes": ["Within 1.5 eV of the Fermi level the density of states, per eV and atom and averaged over about 0.1 eV, is highest (1.17) at −1.20 eV. It stays above half of that from −1.43 to +0.08 eV. Within 1.5 eV of the Fermi level it is lowest (0.47) at +0.90 eV."]}, "run_times": {"this_property": ["Our DFT code, r²SCAN single point with density of states (9 atoms, 360 k-points, 1,800-point k-mesh for the density of states): 33 s on 16 vCPUs (AMD EPYC)."]}}